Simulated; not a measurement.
{"formula": "Pt3Au", "space_group": "R-3m", "property": "plasma frequency and Fermi velocity", "method": {"name": "r²SCAN", "program": "The DFT code and BoltzTraP2 26.3.1", "known_error": "In our tests on 28 metals, its plasma frequencies missed the measured ones by 13% in the median and were mostly too high, most of all in the magnets Fe and FeSn, at 1.7 and 2.6 times the measured."}, "notes": ["BoltzTraP2 interpolated the bands from 2475 irreducible k-points. The sums over the Fermi surface are at 300 K, without spin–orbit coupling. The plasma frequency is Drude's, unscreened. All electrons are taken to have one mean free path λ, which isn't calculated. Correlations that make electrons heavier are left out."], "values": {"plasma_frequency_eV": 6.81, "rms_fermi_velocity_1e5_m_per_s": 4.75, "resistivity_times_mean_free_path_1e-16_ohm_m2": 5.91, "lowest_plasma_frequency_eV": 5.49, "highest_plasma_frequency_eV": 7.38, "resistivity_times_mean_free_path_along_best_axis_1e-16_ohm_m2": 4.91, "resistivity_times_mean_free_path_along_worst_axis_1e-16_ohm_m2": 9.95}, "structure": {"cell": {"a": 2.796, "c": 27.986}, "sites": [["Pt", "3a", 0, 0, 0], ["Pt", "6c", 0, 0, 0.2517], ["Au", "3b", 0, 0, 0.5]], "relaxed_in": "r²SCAN", "starting_structure": "a calculated one from the Alexandria database"}, "ground_state": {"method": "r²SCAN", "program": "dft", "energy_above_hull_meV_per_atom": 30, "magnetic_order": "none"}, "notes_on_the_results": {"notes": ["The plasma frequency is 7.38 eV in the ab plane and 5.49 along c, with a root mean square of 6.81. On their own k-mesh, these sums have 1.24 states per eV and atom at the Fermi level.", "The resistivity times λ is 4.91 × 10⁻¹⁶ Ω m² in the ab plane and 9.95 along c, with a harmonic mean of 5.91."]}, "run_times": {"this_property": ["r²SCAN single point with band energies, 8 runs (4 atoms, 784 k-points): from 7 s (bands at 140 k-points) to 50 s (bands at 1,237 k-points) on 4 vCPUs, summing to 2.5 min.", "BoltzTraP2, band interpolation and Boltzmann transport, 4 runs (4 atoms, 9 bands): from 19 s (338 irreducible k-points) to 65 s (2,475 irreducible k-points) on 4 vCPUs (AMD EPYC), summing to 2.3 min.", "Together these used 19 vCPU-minutes."]}}